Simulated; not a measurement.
{"formula": "AgCuO2", "space_group": "Pmmm", "property": "magnetic moments under pressure", "method": {"name": "r²SCAN, from cells of slightly less and more volume with the shape and atoms relaxed, at 0 K", "program": "dft", "known_error": "In our tests of r²SCAN on three strongly magnetic metals, the net moment's fall with pressure was within 12% of the measured one in two of them, but three times too small in YFe₂, and in 29 crystals whose d ln m/d ln V was 1 or more, another meta-GGA found no magnetic order in half, and typically differed by a factor of two in the rest."}, "notes": ["The remaining notes are on the crystal's structure and ground state.", "r²SCAN binds monovalent Cu in oxides too weakly against divalent Cu and the metal, by about 0.1 eV for each Cu atom in our test against measurement. So it makes Cu₂O unstable against CuO and Cu, though the real one is stable.", "Without a U, r²SCAN can turn an insulating oxide or halide with moments into a metal.", "r²SCAN can give a metal moments that are too large, or that the real one lacks, and can choose the wrong order."], "caution": "Some of these results are doubtful; see the notes after them.", "structure": {"cell": {"a": 2.807, "b": 3.357, "c": 5.418}, "sites": [["Ag", "1a", 0, 0, 0], ["Cu", "1h", 0.5, 0.5, 0.5], ["O", "2r", 0, 0.5, 0.2727]], "relaxed_in": "r²SCAN", "starting_structure": "a calculated one from the Alexandria database"}, "values": {"log_moment_slope_with_log_volume": -7.9, "hydrostatic_bulk_modulus_GPa": 109}, "measured": ["Measured on CuAgO2 (C2/m): bulk modulus 118.2 GPa (high-pressure X-ray powder diffraction to 36 GPa)."], "ground_state": {"method": "r²SCAN", "program": "dft", "energy_above_hull_meV_per_atom": 34, "magnetic_order": "ferromagnetic", "kind_of_order_is_decided_in_this_method": false}, "notes_on_the_results": {"notes": ["With 2% less and more volume (steps of 0.02 in ln V), and the shape and atoms relaxed, in the same magnetic order, the pressure changes by +2.32 and −2.05 GPa, which is a bulk modulus of 109 GPa. Each 1% of volume changes a by 0.16%, b by 0.76% and c by 0.08%.", "The integral of the spin density's size, which is 0.07 μB per atom, changes by +13.94% when squeezed and by −17.67% when stretched, so d ln m/d ln V is −7.90. The net moment changes by +0.024 and −0.025 μB per formula unit.", "Its elastic constants didn't settle whether the structure is mechanically stable, and these results are for it with its symmetry kept.", "The remaining notes are on the crystal's structure and ground state.", "The crystal lies 34 meV per atom above another structure of this formula, in space group P6_3/mmc.", "Another structure of this formula, a measured one (COD 1509290) in space group C2/m, lies 6 meV per atom below the crystal.", "The magnetic order is undecided, since the lowest states are too close to rank with confidence."]}, "run_times": {"this_property": ["r²SCAN relaxation in a fixed cell, 8 runs (4 atoms, 4,032 k-points, spin-polarised): from 17 s to 46 s (both of those: 3 steps) on 16 vCPUs, summing to 4.2 min."]}}